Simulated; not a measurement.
{"formula": "CdMn7O12", "space_group": "Im-3", "property": "magnetic moments under pressure", "method": {"name": "r²SCAN+U (U = 1.7 eV on Mn), from cells of slightly less and more volume with the shape and atoms relaxed, at 0 K", "program": "dft", "known_error": "In our tests of r²SCAN on three strongly magnetic metals, the net moment's fall with pressure was within 12% of the measured one in two of them, but three times too small in YFe₂, and in 29 crystals whose d ln m/d ln V was 1 or more, another meta-GGA found no magnetic order in half, and typically differed by a factor of two in the rest."}, "notes": ["The remaining notes are on the crystal's structure and ground state.", "r²SCAN+U can choose the wrong magnetic order, or give one to a crystal that really has none."], "caution": "The crystal's structure or ground state is in some doubt; see the notes after the results.", "structure": {"cell": {"a": 7.386}, "sites": [["Cd", "2a", 0, 0, 0], ["Mn", "6b", 0, 0.5, 0.5], ["Mn", "8c", 0.25, 0.25, 0.25], ["O", "24g", 0, 0.1786, 0.3097]], "relaxed_in": "r²SCAN+U (U = 1.7 eV on Mn)", "starting_structure": "a calculated one from the Materials Project"}, "values": {"log_moment_slope_with_log_volume": 0.35, "hydrostatic_bulk_modulus_GPa": 203}, "ground_state": {"method": "r²SCAN+U", "program": "dft", "energy_above_hull_meV_per_atom": 30, "magnetic_order": "ferromagnetic", "kind_of_order_is_decided_in_this_method": false}, "notes_on_the_results": {"notes": ["With 2% less and more volume (steps of 0.02 in ln V), and the shape and atoms relaxed, in the same magnetic order, the pressure changes by +4.25 and −3.86 GPa, which is a bulk modulus of 203 GPa.", "The integral of the spin density's size, which is 1.45 μB per atom, changes by −0.67% when squeezed and by +0.72% when stretched, so d ln m/d ln V is 0.35. The net moment doesn't change.", "The remaining notes are on the crystal's structure and ground state.", "The crystal's relaxation began in space group R-3 with 20 atoms in the primitive cell, and ended within 0.03 Å of the higher symmetry of space group Im-3.", "The Mn ions lie on a symmetry axis and, by a rough count from the net moment, may have their d level partly filled, and no run started from a Jahn–Teller distortion that alternates from ion to ion. So r²SCAN+U could have missed a gap that needs such a distortion, or an order of the orbitals or charges.", "The ground state's Fermi level lies about 1.0 eV above a gap of about 0.4 eV, with 3 electrons between them for every 20 atoms.", "The crystal comes out as a metal with its U, which suits insulators: a U favours moments, and an order of charges or orbitals that would open a gap can be missed."]}, "run_times": {"this_property": ["r²SCAN+U relaxation in a fixed cell, 3 runs (20 atoms, 8×8×8 k-mesh, spin-polarised): from 25 s (3 steps) to 31 s (4 steps) on 16 vCPUs (AMD EPYC), summing to 85 s."]}}